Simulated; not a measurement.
{"formula": "Co2V2O5(SeO3)2", "space_group": "P2_1/m", "property": "surface energy and band edges", "of": {"face": "(1 0 -2)", "termination": "2 O (out of V2O2), with O at 0.79 Å, 2 V (out of V2O2) at 1.35 Å, 4 O at 1.58 Å, Co2O at 1.92 Å, Se at 2.04 Å, O at 2.45 Å, O2Se at 2.56 Å, O2Se at 2.75 Å, O at 2.86 Å, Se at 3.27 Å, Co2O at 3.38 Å, 4 O at 3.72 Å and V2O2 at 3.92 Å beneath it as cut"}, "method": {"name": "r²SCAN+U (U = 2.3 eV on Co and 1 eV on V) on a slab, with HSE06 for the band edges that are marked so", "program": "dft", "known_error": "Magnets with a gap are untested, and on ten faces of other crystals ionisation energies were on average 0.8 eV too low in r²SCAN and 0.4 eV off in HSE06, and up to 1.7 and 1.1 too low. No slab in those tests had a U."}, "notes": ["The slab was started in the crystal's magnetic order, and no other was tried at the face.", "The band edges are the crystal's own, and leave out the face's states in the gap.", "The moments are sizes, for each element's outermost atoms, however deep those lie. Each is within a sphere whose radius is about 0.4 of its atom's shortest bond, so a change in that bond at the face changes the value by that alone.", "The cut isn't flat, but goes round some atoms.", "The cut breaks 7.0 Co–O (2.08 to 2.09 Å) bonds per nm², for the two new faces together.", "The slab is bare and stoichiometric. A learned potential (PET-OMat) chose its cut and starting positions, from which r²SCAN+U relaxed it, with its middle held. A reconstruction may have been missed.", "The remaining notes are on the crystal's structure and ground state.", "In our tests on oxides, the gap in r²SCAN with a U missed measured ones by 0.5 eV on average, and was about as often too wide as too narrow.", "r²SCAN+U can choose the wrong magnetic order, or give one to a crystal that really has none."], "caution": "Some of these results are doubtful; see the notes after them.", "values": {"surface_energy_J_per_m2": 0.44, "ionisation_energy_eV": 7.87, "electron_affinity_eV": 5.88, "ionisation_energy_hse06_eV": 8.4, "electron_affinity_hse06_eV": 5.58, "gap_at_face_eV": 1.51, "filled_surface_states_above_valence_top_eV": 0.48, "tensile_surface_stress_averaged_over_directions_N_per_m": 0.4, "outer_atoms_move_out_from_slab_middle_A": {"O": -0.01}, "moment_within_spheres_of_topmost_atoms_μB": {"Co": 2.52}, "their_moment_within_spheres_in_the_crystal_μB": {"Co": 2.62}}, "structure": {"cell": {"a": 4.795, "b": 8.866, "c": 10.635, "beta": 101.12}, "sites": [["Co", "4f", 0.042, 0.07, 0.3663], ["V", "4f", 0.4642, 0.5617, 0.1495], ["Se", "2e", 0.6112, 0.25, 0.5499], ["Se", "2e", 0.8607, 0.25, 0.1016], ["O", "2e", 0.3121, 0.25, 0.4328], ["O", "2e", 0.682, 0.25, 0.8511], ["O", "2e", 0.8296, 0.25, 0.2553], ["O", "4f", 0.2121, 0.5973, 0.496], ["O", "4f", 0.2335, 0.041, 0.2082], ["O", "4f", 0.2495, 0.0764, 0.7395], ["O", "4f", 0.3741, 0.6002, 0.9525]], "relaxed_in": "r²SCAN+U (U = 2.3 eV on Co and 1 eV on V)", "starting_structure": "a measured one from the Crystallography Open Database", "slab": {"atoms": 204, "thickness_A": 23.3, "surface_cell": {"a": 8.87, "b": 12.87, "gamma": 90.0}}}, "ground_state": {"method": "r²SCAN+U", "program": "dft", "energy_above_hull_meV_per_atom": 0, "magnetic_order": "antiferromagnetic"}, "notes_on_the_results": {"notes": ["In HSE06 the crystal and the slab may have their open shells in different states, so its band edges are less sure.", "In the slab's middle, the orbitals that have a U started from the crystal's own filling. Near its faces they went on from a thinner slab's, which had started from that too. The free atoms were slightly shaken. Some or all of the outer Co ions ended in another filling than the crystal's. The outer ions' other fillings weren't searched, and one may lie lower."]}, "run_times": {"this_property": ["The learned potential PET-OMat, first guess at the structure, which DFT may not use (68 atoms): 11 s on 4 vCPUs (Intel Xeon).", "The learned potential PET-OMat, screening and relaxations of candidate slabs, 6 runs: from 8 s (at most 96 atoms) to 8.0 min (at most 200 atoms, 5 faces) on 16 vCPUs, summing to 23 min.", "r²SCAN+U relaxation in a fixed cell, 8 runs (spin-polarised): from 1.7 min (68 atoms, 4 k-points, cell with vacuum, 6 steps) to 21 min (136 atoms, 4 k-points, cell with vacuum, 8 steps) on 16 vCPUs (AMD EPYC), summing to 74 min.", "r²SCAN+U relaxation in a fixed cell (204 atoms, 4 k-points, spin-polarised, cell with vacuum, 7 steps): 10 min on 32 vCPUs (AMD EPYC).", "r²SCAN+U single point, 12 runs (spin-polarised): from 27 s (68 atoms, 3×3×3 k-mesh) to 9.1 min (204 atoms, 6 k-points, cell with vacuum) on 16 vCPUs (AMD EPYC), summing to 37 min.", "r²SCAN+U single point with band energies, 4 runs (spin-polarised): from 18 s (68 atoms, 8 k-points, bands at 1 k-point) to 32 min (204 atoms, 6 k-points, bands at 17 k-points, cell with vacuum) on 16 vCPUs, summing to 67 min.", "HSE06 single point with band energies (68 atoms, 6 k-points, bands at 3 k-points, spin-polarised): 2.4 min on 32 vCPUs (AMD EPYC).", "HSE06 single point, 3 runs (spin-polarised, cell with vacuum): from 2.9 h (68 atoms, 4 k-points) to 13 h (136 atoms, 2 k-points) on 32 vCPUs (Intel Xeon), summing to 25 h.", "HSE06 single point, with its SCF unconverged, 2 runs (136 atoms, 2 k-points, spin-polarised, cell with vacuum): 53 to 79 min each on 32 vCPUs (Intel Xeon).", "Together these used 942 vCPU-hours.", "These runs were for 3 cuts of its faces together."]}}